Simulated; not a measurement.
{"formula": "Cu3Rh3Se8", "space_group": "R-3m", "property": "optical response and colour of a metal", "method": {"name": "r²SCAN", "program": "dft", "known_error": "In our tests on 21 metals, its reflectance near 633 nm missed the measured one by 4 percentage points in the median, but by 19 to 28 in copper, TiN and AuAl₂, and in an earlier test by 38 in VN."}, "notes": ["The spectrum is that of independent particles, without local fields or spin–orbit coupling. The free electrons' damping isn't calculated, but taken as 0.1 eV. The transitions between bands are smeared by 0.1 eV, and their lifetimes, which would smooth peaks and dips, are left out.", "A reflectance is a flat surface's at normal incidence, and the colour is that of its mirror reflection in daylight. They and ε are means over polarisations. The film is free-standing and has that mean ε, and the sunlight is AM1.5G. The sphere is far smaller than the wavelength, and a value for a range is a mean over photon energy.", "r²SCAN puts the filled d bands of Cu too high, so any transitions from them begin too low, in a true metal by some tenths of an eV.", "The lowest plasmon is taken as the first energy at which ε₁ rises through zero with an ε₂ under 2, or under 5 if that zero is sharp. The strongest peak of energy loss can lie far higher. Over 8 eV ε₁ often grazes zero, so the plasmon can be many eV wide, and another zero could have counted. Its energy hasn't been tested against measurement."], "values": {"unscreened_plasma_energy_of_free_electrons_eV": 2.27, "least_unscreened_plasma_energy_over_polarisations_eV": 1.9, "polarisation_of_plasmon_and_onset": "across c", "lowest_plasmon_eV": 19.49, "interband_onset_eV": null, "reflectance_percent": {"450 nm": 51, "550 nm": 44, "633 nm": 42, "650 nm": 42}, "permittivity_at_633_nm": {"ε1": 6.4, "ε2": 13}, "interband_ε2": {"0.5 eV": 45, "0.75 eV": 19, "1 eV": 10, "1.25 eV": 11, "1.5 eV": 16, "2 eV": 13, "3 eV": 10, "5 eV": 4.3}, "colour_CIELAB": {"L*": 72, "a*": 0, "b*": -6, "C*": 6}, "sunlight_absorbed_by_an_opaque_piece_percent": 54, "daylight_through_a_10_nm_film_percent": 30, "width_of_hyperbolic_range_eV": 0.0, "absorption_of_a_small_sphere_in_water_um2_per_um3": {"400 to 700 nm": 16, "700 to 1350 nm": 6.7}, "mean_interband_ε2_from_800_to_2500_nm": 17}, "structure": {"cell": {"a": 7.283, "c": 17.838}, "sites": [["Cu", "3a", 0, 0, 0], ["Cu", "6c", 0, 0, 0.3766], ["Rh", "9d", 0.5, 0, 0.5], ["Se", "6c", 0, 0, 0.241], ["Se", "18h", 0.155, 0.845, 0.0868]], "relaxed_in": "r²SCAN", "starting_structure": "a calculated one from the Alexandria database"}, "ground_state": {"method": "r²SCAN", "program": "dft", "energy_above_hull_meV_per_atom": 29, "magnetic_order": "none"}, "notes_on_the_results": {"notes": ["The free electrons' plasma energy is 2.27 eV (2.4 across c and 1.9 along c). The plasmon is given for light polarised across c, where the crystal conducts best. That polarisation's ε₁ first rises through zero at 1.04 eV, but with an ε₂ of 9.5 that is too damped to count as a plasmon. The lowest zero that is sharp, or has little loss, is the plasmon at 19.49 eV.", "Up to 8 eV, the mean ε₂ of the transitions between bands has local peaks of 18 at 2.6 eV and 5.6 at 5.8 eV. For light polarised across c, the ε₂ of the transitions between bands is already over 1 at 0.3 eV, the lowest energy that is looked at, so no onset is given. A clear window, in which it stays under 1 just above the plasmon, is looked for only where the plasmon lies under 5 eV.", "At 633 nm, depending on the polarisation, it reflects 40% across c and 47% along c, a contrast of 7 points.", "Between 0.5 and 5 eV, a small sphere of it in water absorbs with its most prominent peak at 4.52 eV, where its cross-section for each volume is 70 μm² per μm³ and ε is −0.72 + 4.3i for the polarisation that absorbs most. The sphere's plasmon needs ε₁ near −3.5 and a small ε₂.", "From 2.98 eV to 4.64 eV, ε₁ is negative for one polarisation and positive for another, and that is the widest of several such stretches. But to count as hyperbolic it has to be larger in size than ε₂ in both, and no such range is 0.05 eV wide. Within that stretch it comes nearest at 4.26 eV, where ε is −1.6 + 5.6i across c and 1.6 + 5.8i along c."]}, "run_times": {"this_property": ["r²SCAN single point with independent-particle optics (14 atoms, 6×6×6 k-mesh, 213 bands, k·p interpolation between the k-points): 2.8 min on 4 vCPUs (Intel Xeon)."]}}